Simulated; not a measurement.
{"formula": "InVSbF6", "space_group": "P3", "property": "band gap and magnetic moments under pressure", "method": {"name": "r²SCAN+U+rVV10 (U = 1 eV on V), from cells of slightly less and more volume with the shape and atoms relaxed, at 0 K", "program": "dft", "known_error": "In our tests of r²SCAN on nine mostly stiff crystals without moments, the gap's dE/d ln V was on average 1.0 eV from the measured one and its dE/dP 7 meV per GPa, though a soft crystal's error per GPa can be many times that, and those tests say nothing of a magnet's slopes."}, "notes": ["Its molecules, chains or layers are only weakly bound to one another, so the modulus, and any slope per GPa, is rough.", "The slopes leave out spin–orbit coupling, which can change them.", "The remaining notes are on the crystal's structure and ground state.", "In our tests on five chlorides and bromides, the gap in r²SCAN with a U was up to 1.5 eV too narrow. We have tested no fluoride, whose gap may be several eV too narrow.", "With spin–orbit coupling a gap in r²SCAN+U+rVV10 is usually too narrow, so it needn't be nearer the real one than the gap without.", "r²SCAN+U+rVV10 can choose the wrong magnetic order, or give one to a crystal that really has none."], "caution": "Some of these results are doubtful; see the notes after them.", "structure": {"cell": {"a": 5.854, "c": 4.896}, "sites": [["In", "1a", 0, 0, 0], ["V", "1b", "1/3", "2/3", 0.5442], ["Sb", "1c", "2/3", "1/3", 0.4582], ["F", "3d", 0.0687, 0.7336, 0.3378], ["F", "3d", 0.4564, 0.0412, 0.7321]], "relaxed_in": "r²SCAN+U+rVV10 (U = 1 eV on V)", "starting_structure": "a calculated one from the Alexandria database"}, "values": {"gap_slope_with_pressure_meV_per_GPa": -70.6, "gap_slope_with_log_volume_eV": 0.77, "least_direct_gap_slope_with_log_volume_eV": 0.0, "log_moment_slope_with_log_volume": 0.0, "hydrostatic_bulk_modulus_GPa": 10.9}, "ground_state": {"method": "r²SCAN+U+rVV10", "program": "dft", "energy_above_hull_meV_per_atom": 248, "band_gap_eV": 1.85, "band_gap_with_spin_orbit_eV": 1.73, "magnetic_order": "ferromagnetic", "kind_of_order_is_decided_in_this_method": false}, "notes_on_the_results": {"notes": ["With 2% less and more volume (steps of 0.02 in ln V), and the shape and atoms relaxed, in the same magnetic order, the pressure changes by +0.25 and −0.19 GPa, which is a bulk modulus of 10.9 GPa. Each 1% of volume changes a by −0.04% and c by 1.08%.", "The r²SCAN+U+rVV10 gap changes by −17 meV when squeezed and by +14 meV when stretched, so dE/d ln V is 0.77 eV and dE/dP is −70.6 meV per GPa.", "The least direct gap changes by 0 meV when squeezed and by 0 meV when stretched, so its dE/d ln V is 0.00 eV and its dE/dP is −0.4 meV per GPa.", "The integral of the spin density's size, which is 0.34 μB per atom, changes by +0.01% when squeezed and by −0.01% when stretched, so d ln m/d ln V is 0.00. The net moment doesn't change.", "A slope of under 1 eV in the volume is within the method's error, so even its sign is unsure.", "The remaining notes are on the crystal's structure and ground state.", "The magnetic order is undecided, since the lowest states are too close to rank with confidence.", "The gap depends on the order: in r²SCAN+U+rVV10 and on the same k-points, another state, with opposed spins and no net moment, has a gap that is 0.11 eV wider."]}, "run_times": {"this_property": ["r²SCAN+U+rVV10 relaxation in a fixed cell, 5 runs (9 atoms, 324 k-points, spin-polarised): from 13 s (1 step) to 35 s (6 steps) on 16 vCPUs (AMD EPYC), summing to 2.0 min.", "r²SCAN+U+rVV10 single point with band energies, 3 runs (9 atoms, 324 k-points, bands at 54 k-points, spin-polarised): 14 to 16 s each on 16 vCPUs (AMD EPYC), summing to 46 s.", "Together these used 45 vCPU-minutes."]}}